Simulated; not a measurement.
{"formula": "C10H15N3O4", "space_group": "Pc", "property": "band gap under pressure", "method": {"name": "r²SCAN+rVV10, from cells of slightly less and more volume with the shape and atoms relaxed, at 0 K", "program": "dft", "known_error": "In our tests of r²SCAN on nine mostly stiff crystals without moments, the gap's dE/d ln V was on average 1.0 eV from the measured one and its dE/dP 7 meV per GPa, though a soft crystal's error per GPa can be many times that."}, "notes": ["Its molecules, chains or layers are only weakly bound to one another, so the modulus, and any slope per GPa, is rough."], "caution": "The crystal's structure or ground state is in some doubt; see the notes after the results.", "structure": {"cell": {"a": 5.58, "b": 10.8, "c": 9.429, "beta": 102.55}, "sites": [["C", "2a", 0, 0.0105, 0], ["C", "2a", 0.0192, 0.3352, 0.7367], ["C", "2a", 0.0259, 0.1407, 0.991], ["C", "2a", 0.2082, 0.313, 0.8777], ["C", "2a", 0.4056, 0.351, 0.4532], ["C", "2a", 0.5479, 0.4167, 0.3563], ["C", "2a", 0.6977, 0.0391, 0.1429], ["C", "2a", 0.7164, 0.1679, 0.1331], ["C", "2a", 0.8369, 0.0391, 0.5735], ["C", "2a", 0.8758, 0.2181, 0.0566], ["H", "2a", 0.0759, 0.2864, 0.6481], ["H", "2a", 0.1101, 0.0487, 0.4463], ["H", "2a", 0.1585, 0.4892, 0.2027], ["H", "2a", 0.1806, 0.3752, 0.964], ["H", "2a", 0.208, 0.3545, 0.4094], ["H", "2a", 0.2845, 0.1242, 0.8702], ["H", "2a", 0.3937, 0.3292, 0.8617], ["H", "2a", 0.4499, 0.3899, 0.5626], ["H", "2a", 0.4602, 0.2535, 0.4599], ["H", "2a", 0.601, 0.2269, 0.1826], ["H", "2a", 0.8116, 0.1379, 0.5781], ["H", "2a", 0.8407, 0.2993, 0.7469], ["H", "2a", 0.8831, 0.3176, 0.0451], ["H", "2a", 0.8839, 0.4713, 0.5909], ["H", "2a", 0.896, 0.5109, 0.7697], ["O", "2a", 0.4178, 0.055, 0.2881], ["O", "2a", 0.4483, 0.4383, 0.2258], ["O", "2a", 0.5118, 0.1283, 0.7228], ["O", "2a", 0.7701, 0.4451, 0.4112], ["N", "2a", 0.1931, 0.1856, 0.9208], ["N", "2a", 0.5342, 0.0133, 0.7214], ["N", "2a", 0.988, 0.4676, 0.6973]], "relaxed_in": "r²SCAN+rVV10", "starting_structure": "a measured one from the Crystallography Open Database"}, "values": {"gap_slope_with_pressure_meV_per_GPa": -121, "gap_slope_with_log_volume_eV": 1.64, "least_direct_gap_slope_with_log_volume_eV": 1.13, "hydrostatic_bulk_modulus_GPa": 13.6}, "ground_state": {"method": "r²SCAN+rVV10", "program": "dft", "energy_above_hull_meV_per_atom": 239, "band_gap_eV": 1.95, "magnetic_order": "none"}, "notes_on_the_results": {"notes": ["With 2% less and more volume (steps of 0.02 in ln V), and the shape and atoms relaxed, the pressure changes by +0.30 and −0.25 GPa, which is a bulk modulus of 13.6 GPa. Each 1% of volume changes a by 0.17%, b by 0.57% and c by 0.18%, and the angles too.", "The r²SCAN+rVV10 gap changes by −33 meV when squeezed and by +33 meV when stretched, so dE/d ln V is 1.64 eV and dE/dP is −120.7 meV per GPa.", "The least direct gap changes by −22 meV when squeezed and by +23 meV when stretched, so its dE/d ln V is 1.13 eV and its dE/dP is −83.0 meV per GPa.", "The remaining notes are on the crystal's structure and ground state.", "Its volume ends 7% smaller than in the measured structure from which it began. The calculation leaves out thermal and zero-point expansion.", "In our tests on crystals of molecules, so narrow a gap in r²SCAN+rVV10 was typically 25 to 40% narrower than HSE06's, which may itself be too narrow."]}, "run_times": {"this_property": ["r²SCAN+rVV10 relaxation in a fixed cell, 9 runs (64 atoms, 84 k-points): from 39 s (1 step) to 6.2 min (11 steps) on 16 vCPUs (Intel Xeon), summing to 23 min.", "r²SCAN+rVV10 single point with band energies, 3 runs (64 atoms, 20 k-points, bands at 75 k-points): 40 to 71 s each on 16 vCPUs (Intel Xeon), summing to 2.5 min.", "Together these used 6.8 vCPU-hours."]}}